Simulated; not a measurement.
{"formula": "Sc6WO12", "space_group": "R-3", "property": "Seebeck coefficient against doping and temperature", "of": {"carriers": "holes"}, "method": {"name": "Boltzmann equation at a constant relaxation time, on HSE06's bands with spin–orbit coupling, as our own script fitted them to its levels and r²SCAN's", "program": "The DFT code and BoltzTraP2 26.3.1", "known_error": "In our only tests with gaps over 1 eV in r²SCAN, on three oxides and TiCoSb, whose gaps reach 2.2 eV, it fell short of all 14 measured coefficients, typically by a third."}, "notes": ["BoltzTraP2 interpolated the bands from 113 k-points that symmetry leaves distinct, and misses further points near the edges by about 2 meV.", "Each mass is that of one parabolic band with as many holes and the same conductivity or Seebeck coefficient.", "The values without an axis are for grains of all orientations side by side.", "While one sign of carrier conducts, the coefficient depends on how the relaxation time changes with energy, and not on its length. The second set of values has scattering in proportion to the density of states, which in doped crystals missed measurements by more, nearly always falling short, and sometimes had the wrong sign.", "Doping only moves the Fermi level in the static crystal's bands, which is crude at 10²¹ per cm³. Phonon drag and polarons are left out, and whether the crystal can be so doped or so heated isn't calculated.", "The remaining notes are on the crystal's structure and ground state.", "In a wide-gap oxide of Ti, V, Nb, Ta, Mo or W, the gap in r²SCAN is typically 0 to 15% below the measured edge of absorption, by our tests."], "caution": "Some of these results are doubtful; see the notes after them.", "structure": {"cell": {"a": 9.242, "c": 8.728}, "sites": [["Sc", "18f", 0.0331, 0.2498, 0.639], ["W", "3a", 0, 0, 0], ["O", "18f", 0.0243, 0.1847, 0.8796], ["O", "18f", 0.0242, 0.2169, 0.3945]], "relaxed_in": "r²SCAN", "starting_structure": "a calculated one from the Materials Cloud three-dimensional crystals database, as copied in the data set Massive Atomic Diversity"}, "values": {"net_doping_per_cm3": [1e+18, 1e+19, 1e+20, 1e+21], "seebeck_coefficient_microvolt_per_K": {"300 K": [617, 421, 246, 125], "600 K": [763, 565, 369, 188], "900 K": [823, 625, 427, 235]}, "seebeck_coefficient_with_scattering_by_density_of_states_microvolt_per_K": {"300 K": [493, 296, 115, 7], "600 K": [637, 439, 245, 78], "900 K": [717, 519, 322, 138]}, "seebeck_coefficient_by_axis_microvolt_per_K": {"a": {"300 K": [639, 443, 270, 141], "600 K": [787, 589, 393, 210], "900 K": [846, 648, 450, 257]}, "c": {"300 K": [604, 408, 232, 112], "600 K": [743, 545, 349, 168], "900 K": [799, 601, 403, 211]}}, "conductivity_over_relaxation_time_1e18_per_ohm_m_s": {"300 K": [0.014, 0.14, 1.3, 8.9], "600 K": [0.0077, 0.077, 0.75, 6.4], "900 K": [0.0053, 0.052, 0.52, 4.7]}, "conductivity_over_relaxation_time_by_axis_1e18_per_ohm_m_s": {"a": {"300 K": [0.008, 0.079, 0.74, 6.0], "600 K": [0.0052, 0.052, 0.51, 4.6], "900 K": [0.0039, 0.039, 0.39, 3.7]}, "c": {"300 K": [0.027, 0.27, 2.4, 15], "600 K": [0.013, 0.13, 1.2, 9.9], "900 K": [0.0079, 0.079, 0.77, 6.8]}}, "fermi_level_below_the_valence_band_top_eV": {"300 K": [-0.11, -0.05, 0.01, 0.09], "600 K": [-0.32, -0.2, -0.08, 0.05], "900 K": [-0.56, -0.38, -0.2, -0.01]}, "conductivity_mass_in_electron_masses": {"300 K": [1.9, 2.0, 2.2, 3.2], "600 K": [3.7, 3.7, 3.7, 4.4], "900 K": [5.4, 5.4, 5.4, 6.0]}, "seebeck_mass_in_electron_masses": {"300 K": [2.6, 2.6, 3.1, 4.7], "600 K": [4.0, 4.0, 4.1, 4.3], "900 K": [4.3, 4.3, 4.3, 4.3]}, "highest_power_factor_over_relaxation_time_1e10_W_per_m_K2_s": {"300 K": 14, "600 K": 23, "900 K": 26}, "doping_at_that_power_factor_per_cm3": {"300 K": 9e+20, "600 K": 1e+21, "900 K": 1e+21}, "seebeck_coefficient_at_that_power_factor_microvolt_per_K": {"300 K": 131, "600 K": 188, "900 K": 235}, "gap_of_these_bands_eV": 4.61}, "ground_state": {"method": "r²SCAN", "program": "dft", "energy_above_hull_meV_per_atom": 0, "magnetic_order": "none"}, "notes_on_the_results": {"notes": ["The bands are r²SCAN's, corrected by a fit to HSE06's own levels at 36 k-points. Near the edges the fit misses a point that is left out of it by about 2 meV, on average.", "The bands have a gap of 4.61 eV, against a gap of 3.56 eV in r²SCAN with spin–orbit coupling.", "Within 0.3 eV of their top, the valence bands have maxima at Γ (one valley), at the zone-boundary point k = (0, 1, 0.5) (one valley, 0.08 eV lower), at Γ (one valley, 0.23 eV lower), at the zone-boundary point k = (0.5, 0.5, 0) (3 valleys, 0.23 eV lower) and further off at other points. Here k is in the reciprocal axes of the conventional cell. Valleys with a barrier of under 15 meV between them count as one.", "The highest power factor is sought among the dopings of 10¹⁷ to 10²¹ per cm³ that give the coefficient the carriers' own sign, and leave the Fermi level within 0.5 eV of the gap. At 600 and 900 K it is still rising at one of those limits."]}, "run_times": {"this_property": ["r²SCAN+SOC single point with band energies, 6 runs (19 atoms, 54 k-points): from 15 s (bands at 4 k-points) to 2.0 min (bands at 54 k-points) on 16 vCPUs (AMD EPYC), summing to 5.2 min.", "Gaussian-process model of a hybrid's correction to the bands, 3 runs: 2 s each on 4 vCPUs (Intel Xeon), summing to 6 s.", "HSE06+SOC single point with band energies, 3 runs (19 atoms, 3×3×3 k-mesh, light settings): from 5.6 min (bands at 9 k-points) to 18 min (bands at 12 k-points) on 16 vCPUs (AMD EPYC), summing to 40 min.", "BoltzTraP2, band interpolation and Boltzmann transport (19 atoms, 14 bands, 113 irreducible k-points): 5 s on 4 vCPUs (Intel Xeon).", "BoltzTraP2, band interpolation and search for valleys (19 atoms, 14 bands, 113 irreducible k-points): 2 s on 4 vCPUs (Intel Xeon).", "Together these used 12 vCPU-hours."]}}